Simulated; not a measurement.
{"formula": "Na2CuH3", "space_group": "Cmce", "property": "point defect", "of": {"defect": "Sm on Na's site", "site": ["Na", "8f", 0, 0.0472, 0.1527]}, "method": {"name": "r²SCAN supercell at one k-point, searched from several starting structures in PBEsol, corrected for its size, and set against HSE06's band edges, with the 4f electrons of Sm held in the core, as many as Sm³⁺ has", "program": "VASP 6.6.1, with our DFT code for the band edges and the permittivity, and pydefect 0.10.1 for the correction", "known_error": "This sort of defect wasn't checked systematically, but donors' levels deeper than 0.1 eV were 0.4 eV from measured ones on average, and anion vacancies' 0.6 eV; any level at which the 4f shell of Sm gains or loses an electron is missing, and so is any charge that needs one; formation energies were 0.5 eV off for Schottky and Frenkel pairs, nearly all in halides, and a like calculation of neutral oxygen vacancies was 0.8 eV off."}, "notes": ["The remaining notes are on the crystal's structure and ground state.", "The gap in r²SCAN is typically 20 to 30% too narrow, by our tests."], "caution": "Some of these results are doubtful; see the notes after them.", "structure": {"cell": {"a": 5.058, "b": 9.865, "c": 11.423}, "sites": [["Na", "8f", 0, 0.0472, 0.1527], ["Na", "8f", 0, 0.1508, 0.5708], ["Cu", "8f", 0, 0.2462, 0.3298], ["H", "8e", 0.25, 0.303, 0.25], ["H", "8f", 0, 0.0868, 0.366], ["H", "8f", 0, 0.1553, 0.9456]], "relaxed_in": "r²SCAN", "starting_structure": "a guess, made by putting other elements into another crystal's structure, and relaxing or resizing it with learned potentials"}, "values": {"host_band_gap_eV": 3.65, "stable_charges": [2, 1, 0, -1, -2], "transition_levels": [{"charges": "+2/+1", "above_valence_band_eV": 1.79, "below_conduction_band_eV": 1.86}, {"charges": "+1/0", "above_valence_band_eV": 2.58, "below_conduction_band_eV": 1.07}, {"charges": "0/-1", "above_valence_band_eV": 3.17, "below_conduction_band_eV": 0.48}, {"charges": "-1/-2", "above_valence_band_eV": 3.64, "below_conduction_band_eV": 0.0}], "formation_energy_with_fermi_level_at_valence_band_top_eV": {"+2": -1.45, "+1": 0.34, "0": 2.92, "-1": 6.09, "-2": 9.73}, "formation_energy_with_fermi_level_in_mid_gap_eV": 2.17, "growth_for_these_energies": {"chemical_potentials_from_elements_at_0_K_eV": {"Sm": -2.18, "Na": -0.38}, "in_equilibrium_with": ["elemental Cu", "solid NaH from the Materials Project", "solid SmH₃ from the Materials Project"]}, "unpaired_electrons_outside_4f_shells": {"+2": 0, "+1": 1, "0": null, "-1": 1, "-2": 0}, "capture_of_a_carrier": {"charge_before": 2, "captures": "electron", "zero_phonon_line_eV": 1.86, "relaxation_energy_eV": 0.71, "mean_phonon_energy_meV": 52, "huang_rhys_factor": null, "classical_barrier_to_nonradiative_capture_eV": 0.47, "emission_peak_if_radiative_eV": 1.15, "emission_width_at_300_K_eV": 0.52}}, "ground_state": {"method": "r²SCAN", "program": "our DFT code", "energy_above_hull_meV_per_atom": 0, "magnetic_order": "none"}, "notes_on_the_results": {"notes": ["Charges from +2 to −2 were calculated, in a supercell of 96 atoms whose images lie 10.1 Å apart. There, at one mean-value k-point, away from Γ, VASP relaxed 22 defect structures with PBEsol, and then, with r²SCAN, the best at each charge that the defect held. A relaxation stops, often at its first step in the second functional, once it is predicted to gain under 4 meV more in the first or 8 meV in the second, and that gain is counted. One that runs out of steps may have up to 50 meV left. The size correction (after Kumagai and Oba) uses a static permittivity of 9.9 to 12.4 by axis. Of two sites it is on the one that is lowest at a charge of +2, by 0.17 eV in PBEsol. Its other charges were started only there, and on another site its levels may differ.", "Aligned by the mean electrostatic potential, HSE06's valence-band top lies 0.68 eV below r²SCAN's, and its conduction-band bottom 0.06 eV above r²SCAN's, whose gap is 2.90 eV with the supercell's settings. Unless it is said below, a deep level stays put while those edges move, so its depth changes by that edge's shift.", "At a charge of +2, it has 9 H at 2.30 to 2.56 Å, where Na had 5 H at 2.29 to 2.60 Å. At a charge of +1, with one unpaired electron and 67% of the atoms' spin on one Sm, it has 8 H at 2.35 to 2.62 Å, where Na had 5 H at 2.29 to 2.60 Å. At a charge of 0, with two unpaired electrons and 64% of the atoms' spin on one Sm, it has 7 H at 2.33 to 2.63 Å, where Na had 5 H at 2.29 to 2.60 Å. At a charge of −1, with one unpaired electron and 64% of the atoms' spin on one Sm, it has 6 H at 2.28 to 2.52 Å and 1 Cu at 2.78 Å, where Na had 5 H at 2.29 to 2.60 Å (of which 1 H is now 2.81 Å away), and lies 0.4 Å off the site. At a charge of −2, it has 6 H at 2.29 to 2.52 Å and 1 Cu at 2.76 Å, where Na had 5 H at 2.29 to 2.60 Å (of which 1 H is now 2.88 Å away), and lies 0.4 Å off the site, and 2 H atoms have moved 0.7 to 0.8 Å away from the defect's site.", "By these energies the crystal can't form from H₂ at 1000 K and 1 bar (−0.71 eV for H), so the growth that needs the least of that gas is taken, whether or not it is the best.", "At a charge of +2 the defect can capture an electron from the conduction-band bottom, which frees 1.86 eV. The atoms then move, by 4.6 amu^½ Å in mass-weighted distance, and give 0.71 eV to phonons, so the emission peaks at 1.15 eV. Of that relaxation, 0.28 eV is the correction for the cell's size, mostly for the ions' polarisation beyond it. The motion and its forces are only those within the cell. By the forces that set off that motion, the phonons' mean energy is 52 meV, and so the Huang–Rhys factor is 14. That makes the band 0.45 eV wide at half its height in the cold, and 0.52 eV at 300 K. The two states' parabolas cross 0.47 eV up, which is the classical barrier to capture without light. Any error in HSE06's gap passes into these energies. Stiff modes rule the phonons' mean energy, and far softer ones the atoms' motion, so that Huang–Rhys factor can't be trusted. This isn't the light of a transition within Sm's own d or f shells, which wasn't calculated. In our tests in GaN, this method's emission peaks were 0.15 to 0.9 eV too low.", "The spin isn't settled, since with no unpaired electrons the charge of 0 lies only about 0.09 eV higher than with two. The 4f electrons of Sm are held in the core, so any band edge, level or trapping that they would bring is left out. That near the conduction-band bottom, and at so high a charge, (−1/−2) may not lie in the gap at all, given the error of the correction for the cell's size.", "With the Fermi level less than 0.72 eV above the valence-band top its energy is below zero, so it would form until it had pushed the Fermi level back.", "The level (−1/−2) lies inside r²SCAN's own conduction band, and would leave the gap if it moved with that edge to HSE06's. Each charge's spin was chosen at a k-point that splits degenerate levels, and in PBEsol unless another came close there, so a higher one may be the true one. Only the nearest neighbours are listed, so longer bonds may be left out. HSE06 often makes so wide a gap too narrow, by a few tenths of an eV or, in the widest, by over 2 eV, so levels may lie further from one edge or both than is given, and one just inside the true gap may be missed. The edges' error also passes into the formation energies of charged states, and of those with a shallow or localised carrier.", "The remaining notes are on the crystal's structure and ground state.", "Learned potentials relaxed some other structures of this formula and put them higher, and DFT didn't calculate them, so one may still be lower."]}, "run_times": {"this_property": ["Our DFT code, r²SCAN single point (24 atoms, 30 k-points): 9 s on 4 vCPUs (Intel Xeon).", "Our DFT code, HSE06 single point with band energies (24 atoms, 30 k-points, bands at 2 k-points): 54 s on 16 vCPUs (AMD EPYC).", "Our DFT code, r²SCAN single point with band energies (24 atoms, 108 k-points, bands at 4 k-points): 18 s on 4 vCPUs (Intel Xeon).", "Our DFT code, r²SCAN DFPT Γ-point phonons, permittivity and Born charges with their ground state (24 atoms, 81 k-points, further k-points of its own for the field's response): 84 s on 16 vCPUs (Intel Xeon).", "pydefect, finite-size charge corrections, 23 runs: 2 to 3 s each on 4 vCPUs (AMD EPYC), summing to 53 s.", "Its runs, timed or not, include those on the perfect crystal, and any on an element, but not those behind its hull of competing phases."]}}